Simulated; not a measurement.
{"formula": "SrTaRh2", "space_group": "P4/mmm", "property": "optical response and colour of a metal", "method": {"name": "r²SCAN", "program": "dft", "known_error": "In our tests on 21 metals, its reflectance near 633 nm missed the measured one by 4 percentage points in the median, but by 19 to 28 in copper, TiN and AuAl₂, and in an earlier test by 38 in VN."}, "notes": ["The spectrum is that of independent particles, without local fields or spin–orbit coupling. The free electrons' damping isn't calculated, but taken as 0.1 eV. The transitions between bands are smeared by 0.1 eV, and their lifetimes, which would smooth peaks and dips, are left out.", "A reflectance is a flat surface's at normal incidence, and the colour is that of its mirror reflection in daylight. They and ε are means over polarisations. The film is free-standing and has that mean ε, and the sunlight is AM1.5G. The sphere is far smaller than the wavelength, and a value for a range is a mean over photon energy.", "The lowest plasmon is taken as the first energy at which ε₁ rises through zero with an ε₂ under 2, or under 5 if that zero is sharp. The strongest peak of energy loss can lie far higher. Over 8 eV ε₁ often grazes zero, so the plasmon can be many eV wide, and another zero could have counted. Its energy hasn't been tested against measurement."], "structure": {"cell": {"a": 3.196, "c": 7.633}, "sites": [["Sr", "1a", 0, 0, 0], ["Ta", "1b", 0, 0, 0.5], ["Rh", "2h", 0.5, 0.5, 0.312]], "relaxed_in": "r²SCAN", "starting_structure": "a calculated one from the Alexandria database"}, "values": {"unscreened_plasma_energy_of_free_electrons_eV": 3.95, "least_unscreened_plasma_energy_over_polarisations_eV": 2.84, "polarisation_of_plasmon_and_onset": "across c", "lowest_plasmon_eV": 11.13, "interband_onset_eV": null, "reflectance_percent": {"450 nm": 48, "550 nm": 48, "633 nm": 46, "650 nm": 46}, "permittivity_at_633_nm": {"ε1": 7.3, "ε2": 15}, "interband_ε2": {"0.5 eV": 28, "0.75 eV": 40, "1 eV": 35, "1.25 eV": 23, "1.5 eV": 18, "2 eV": 16, "3 eV": 13, "5 eV": 11}, "colour_CIELAB": {"L*": 74, "a*": -1, "b*": 0, "C*": 1}, "sunlight_absorbed_by_an_opaque_piece_percent": 46, "daylight_through_a_10_nm_film_percent": 25, "width_of_hyperbolic_range_eV": 0.0, "absorption_of_a_small_sphere_in_water_um2_per_um3": {"400 to 700 nm": 15, "700 to 1350 nm": 6.0}, "mean_interband_ε2_from_800_to_2500_nm": 30}, "ground_state": {"method": "r²SCAN", "program": "dft", "energy_above_hull_meV_per_atom": 97, "magnetic_order": "none"}, "notes_on_the_results": {"notes": ["The free electrons' plasma energy is 3.95 eV (4.4 across c and 2.8 along c). The plasmon is given for light polarised across c, where the crystal conducts best. That polarisation's ε₁ first rises through zero at 1.90 eV, but with an ε₂ of 12 that is too damped to count as a plasmon. The lowest zero that is sharp, or has little loss, is the plasmon at 11.13 eV.", "Up to 8 eV, the mean ε₂ of the transitions between bands has local peaks of 41 at 0.8 eV and 19 at 2.2 eV. For light polarised across c, the ε₂ of the transitions between bands is already over 1 at 0.3 eV, the lowest energy that is looked at, so no onset is given. A clear window, in which it stays under 1 just above the plasmon, is looked for only where the plasmon lies under 5 eV.", "At 633 nm, depending on the polarisation, it reflects 43% across c and 51% along c, a contrast of 8 points.", "The absorption of a small sphere of it in water has no strong, clear peak between 0.5 and 5 eV, but rises to 48 μm² per μm³ by 5 eV. The sphere's plasmon needs ε₁ near −3.5 and a small ε₂.", "From 0.49 eV to 1.89 eV, ε₁ is negative for one polarisation and positive for another, and that is the widest of several such stretches. But to count as hyperbolic it has to be larger in size than ε₂ in both, and no such range is 0.05 eV wide. Within that stretch it comes nearest at 1.11 eV, where ε is −17 + 34i across c and 17 + 30i along c."]}, "run_times": {"this_property": ["r²SCAN single point with independent-particle optics (4 atoms, 768 k-points, 192-point k-mesh for the optics, 73 bands, k·p interpolation between the k-points): 64 s on 4 vCPUs (Intel Xeon)."]}}